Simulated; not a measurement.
{"formula": "CrCo2", "space_group": "Cmcm", "property": "magnetic ordering temperature, exchange couplings and magnons", "method": {"name": "r²SCAN linear response, with a classical Monte Carlo", "program": "The DFT code and UppASD 6.0.2"}, "notes": ["The spins are turned slightly, with all the electrons free to relax, and the energy is mapped on E = −Σ J e·e over pairs of unit vectors, so a positive J favours parallel spins.", "The model leaves out anisotropy, which can hold a collinear order against a small gain.", "The Curie–Weiss temperature is much rougher than an ordering temperature, and can have the wrong sign where couplings compete.", "A coupling's neighbours are the number of such pairs that an atom of its first site has, on average.", "An element's sites are numbered as they come in the structure.", "The remaining notes are on the crystal's structure and ground state.", "r²SCAN puts the magnetic metals Cr, Fe and Co too low in energy beside many of their compounds, so one that has been made can seem unstable, most of all where that element is among its competing phases.", "A non-collinear magnetic order, of which none was calculated, may be lower.", "r²SCAN can give a metal moments that are too large, or that the real one lacks, and can choose the wrong order.", "r²SCAN's large moments on Cr made several metals' volumes over 5% too large in our tests."], "caution": "Some of these results are doubtful; see the notes after them.", "values": {"curie_temperature_K": null, "mean_field_temperature_K": null, "curie_weiss_temperature_K": -436, "model_keeps_the_order": false, "magnon_bandwidth_meV": null, "mean_spins_with_what_they_induce_μB": {"Cr": 2.67, "Co1": 1.64, "Co2": 1.63}, "chief_couplings": [{"pair": "Co1–Co2", "distance_Å": 2.48, "neighbours": 1, "spins": "parallel", "J_meV": 61.9}, {"pair": "Co1–Co2", "distance_Å": 2.48, "neighbours": 1, "spins": "parallel", "J_meV": 33.8}, {"pair": "Co1–Co2", "distance_Å": 2.54, "neighbours": 2, "spins": "parallel", "J_meV": 39.6}, {"pair": "Cr–Co2", "distance_Å": 2.51, "neighbours": 1, "spins": "opposed", "J_meV": -27.7}, {"pair": "Cr–Co2", "distance_Å": 2.51, "neighbours": 1, "spins": "parallel", "J_meV": -0.5}, {"pair": "Cr–Co2", "distance_Å": 2.57, "neighbours": 1, "spins": "opposed", "J_meV": -32.1}, {"pair": "Cr–Co2", "distance_Å": 2.57, "neighbours": 1, "spins": "parallel", "J_meV": -19.6}, {"pair": "Cr–Co1", "distance_Å": 2.52, "neighbours": 2, "spins": "opposed", "J_meV": 5.0}, {"pair": "Cr–Co1", "distance_Å": 2.52, "neighbours": 2, "spins": "parallel", "J_meV": -0.9}, {"pair": "Cr–Co1", "distance_Å": 2.62, "neighbours": 1, "spins": "opposed", "J_meV": 17.6}, {"pair": "Cr–Co1", "distance_Å": 2.62, "neighbours": 1, "spins": "parallel", "J_meV": 11.9}, {"pair": "Cr–Co1", "distance_Å": 3.58, "neighbours": 1, "spins": "half opposed", "J_meV": 27.9}, {"pair": "Co2–Co2", "distance_Å": 2.52, "neighbours": 4, "spins": "parallel", "J_meV": 26.6}, {"pair": "Cr–Cr", "distance_Å": 2.53, "neighbours": 2, "spins": "opposed", "J_meV": -126.4}]}, "structure": {"cell": {"a": 3.649, "b": 10.923, "c": 3.476}, "sites": [["Cr", "4c", 0, 0.0842, 0.25], ["Co", "4c", 0, 0.4121, 0.25], ["Co", "4c", 0, 0.7502, 0.25]], "relaxed_in": "r²SCAN", "starting_structure": "a calculated one from the Alexandria database"}, "ground_state": {"method": "r²SCAN", "program": "dft", "energy_above_hull_meV_per_atom": 212, "magnetic_order": "ferrimagnetic"}, "notes_on_the_results": {"notes": ["In this calculation it is a metal.", "All of one atom's couplings add up to: Cr +380, Co1 +221, Co2 +353 meV. In such a sum each counts as positive where it favours this order. The model fades them out between 12 and 24 Å, and each sum is of the faded ones, though the chief couplings are given whole. Couplings that aren't listed change these sums markedly. Pairs that the crystal's symmetry relates have different couplings in this order, which no Heisenberg model on a rigid lattice would give. One cause may be that the order strains the cell, so that the pairs' lengths differ from those listed by up to 0.05 Å. The couplings are therefore averaged, and then add up to: Cr +364, Co1 +247, Co2 +311 meV. In the model, parallel spins lie 133 meV per spin above this order, with the structure held.", "Cooled in UppASD, the model ends in a spiral or canted state, 9.2 meV per spin below this order. That gain is 5.6% of the cooled state's energy. In that state the Cr–Co2 pairs at 2.57 Å that are parallel in this order have a mean cosine of −0.68, and the Cr–Cr pairs at 4.41 Å that are opposed in this order have a mean cosine of −0.14. That is for the averaged couplings. With those that were calculated, a small turn lowers this order's energy.", "In a classical Monte Carlo (UppASD) the cooled state orders at 869 K, against 1420 K in mean field. Since that state isn't the collinear order that was calculated, neither of its temperatures is given as a value. Couplings from small turns may not hold so far from the calculated order, so they suggest only that turning some spins would lower it. In a ferrimagnet the Curie–Weiss temperature describes only the susceptibility far above the transition, and says little about the transition itself.", "The response is on a k-mesh of 1,500 points, with a smearing of 0.1 eV.", "A metal's distant couplings converge slowly. In our test on 142 metals of up to 16 atoms, by the force theorem, a k-mesh 1.5 times as fine, with the couplings faded out by 36 Å, changed the mean-field temperature by a median 1%. It changed those stiffnesses and magnon speeds that we would give as values by a median 3%, and one in ten by over 14%, and it reversed the order's stability against small turns in 9 of the metals.", "The remaining notes are on the crystal's structure and ground state.", "In its magnetic order, a distortion shifts atoms by up to 0.04 Å, which is averaged out in the structure that is given."]}, "run_times": {"this_property": ["r²SCAN single point (6 atoms, 224 k-points, spin-polarised, light settings): 12 s on 4 vCPUs (Intel Xeon).", "r²SCAN single point with exchange couplings (6 atoms, 1,500 k-points, spin-polarised): 95 min on 8 vCPUs (Intel Xeon).", "UppASD, classical Heisenberg Monte Carlo temperature scan with the model's ground state (6 spins and 15,052 couplings per cell, supercells of some thousands of spins): 24 min on 4 vCPUs (AMD EPYC).", "Together these used 14 vCPU-hours."]}}